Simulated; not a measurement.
{"material": "amorphous La₀.₇Nb₀.₃O₁.₈ on monolayer MoS₂", "family": "amorphous insulators on monolayer channels", "design": {"channel": "MoS2", "host": "La", "guest": "Nb", "share": 0.3, "nitrogen": 0}, "what": "one periodic stack of amorphous La₀.₇Nb₀.₃O₁.₈ and monolayer MoS₂, with two interfaces", "formula": "La25Mo12Nb11H8O69S24", "method": "A stack is periodic, with one perfect trigonal prismatic sheet of 12 formula units between the two faces of a film of the insulator. The film was melted and quenched alone by the learned potential PET-MAD, with every mass set to 25 u, and four hydrogens on each face, which extra anions balance (two H₂O in an oxide). Restraints kept it within 21 Å, the anions apart, and each hydrogen on an anion near its face. That potential, with D3's dispersion, laid the sheet on the film and set the stack's height. Then r²SCAN+rVV10 relaxed its atoms for up to about eight steps at Γ, and r²SCAN at one other k-point lined up the sheet and the film's middle by the potentials at their atoms. The insulator's edges are medians over 6 cells of the glass alone, which PET-MAD quenched and r²SCAN relaxed. They are from PBE0 with 1/ε∞ of exact exchange, in one snapshot of PET-MAD's zero-point and 300 K vibrations. The sheet is cut from the 2H crystal, as r²SCAN+rVV10 relaxes that. Its edges are the free sheet's in HSE06, each moved as spin–orbit coupling moves r²SCAN's. The code is our DFT code, but for the crystal, the spin–orbit shifts and the glass's ε∞, which are VASP's.", "check_against_measurements": {"summary": "This method failed its check, against 20 barriers for holes by photoemission on MoS₂ and WS₂ of one or more layers. A change of insulator was 1.31 eV off (root mean square), where 0.5 was allowed and predicting no change gives 1.28. The values were 1.0 eV off, and the worst, one each of TiO₂ and ZnO, 2.5 eV. Three changes of channel on silica were 0.95 eV off, against 0.57. Six conduction edges by internal photoemission were from 0.4 eV too low to 1.4 eV too high. These figures are from before hydrogen was tethered to the anions in the melt. The channel's gap, which the barrier for electrons subtracts, is unchecked, as are the density, the permittivity and the bonds.", "properties": {}}, "caveats": ["The barriers rest on the dipoles of the film's faces, which the potential and the assumed amount of hydrogen set, and the standard errors leave that out. The potential feels no long-range field, and nothing keeps a film unpolarised. So a stack's barriers are for the film's middle, between faces whose own can differ by 2 eV. An insulator that is grown on a sheet may meet it quite differently, and its screening of the sheet's gap isn't included.", "A stack has a gap if r²SCAN gives it over 0.3 eV at its one k-point. The others are averaged in, and the mean is unsound if they are the majority.", "By our own rule, a cell is partly crystallised if its cations' strongest Bragg peak is over half a perfect crystal's. Glassy ones have 0.15 to 0.4 of it, and some lie between.", "The hybrid's gaps of these glasses can miss those of real films by about 2 eV either way. Silica's is 9.9 eV against a measured 8.9 (Afanas'ev and Stesmans, 2000).", "The quick quench leaves defects in some films, such as molecules of water, or silicon with under four anions."], "this_stack": {"electron_barrier_ev": 3.011, "hole_barrier_ev": 0.28, "r2scan_gap_at_one_k_point_ev": 1.267}, "mean_of_all_stacks": {"electron_barrier_ev": 3.017, "hole_barrier_ev": 0.274, "percent_with_a_gap": 100.0}, "partly_crystallised": false, "strongest_bragg_peak_of_the_cations": 0.246, "closest_pair_across_without_hydrogen": {"atoms": "S–O", "angstrom": 2.76}, "hydrogens_on_no_anion": 0, "oxygens_with_two_or_more_hydrogens": 0, "quench_ps": 14.7, "structure_from_learned_potential": {"lattice_angstrom": [[11.0, 0.0, 0.0], [-5.5, 9.526, 0.0], [0.0, 0.0, 24.416]], "sites_fractional": [["Mo", 0.1457, 0.6453, 0.0565], ["S", 0.812, 0.3115, 0.993], ["S", 0.8095, 0.3108, 0.1209], ["Mo", 0.3114, 0.9776, 0.0559], ["S", 0.9777, 0.6436, 0.9936], ["S", 0.9804, 0.6452, 0.1198], ["Mo", 0.1457, 0.1441, 0.0562], ["S", 0.8119, 0.8108, 0.993], ["S", 0.8088, 0.8096, 0.1197], ["Mo", 0.3108, 0.4781, 0.056], ["S", 0.9785, 0.1465, 0.9942], ["S", 0.9784, 0.1451, 0.1196], ["Mo", 0.4778, 0.8118, 0.0552], ["S", 0.1433, 0.479, 0.9934], ["S", 0.1459, 0.4795, 0.1204], ["Mo", 0.4771, 0.3099, 0.0548], ["S", 0.1421, 0.9748, 0.9932], ["S", 0.1456, 0.9781, 0.1202], ["Mo", 0.6425, 0.6432, 0.0554], ["S", 0.3107, 0.3113, 0.9921], ["S", 0.3125, 0.3118, 0.1191], ["Mo", 0.8094, 0.9777, 0.0564], ["S", 0.4767, 0.6438, 0.9915], ["S", 0.4778, 0.6457, 0.1192], ["Mo", 0.6445, 0.1445, 0.0561], ["S", 0.3103, 0.811, 0.9918], ["S", 0.3131, 0.8124, 0.1194], ["Mo", 0.811, 0.477, 0.0566], ["S", 0.4781, 0.1437, 0.9915], ["S", 0.4784, 0.1455, 0.1196], ["Mo", 0.9784, 0.8103, 0.057], ["S", 0.6462, 0.4782, 0.9918], ["S", 0.6399, 0.4758, 0.1183], ["Mo", 0.9774, 0.3131, 0.0573], ["S", 0.6454, 0.9793, 0.9921], ["S", 0.6429, 0.9775, 0.1196], ["La", 0.2294, 0.9088, 0.8439], ["La", 0.4589, 0.8496, 0.3212], ["O", 0.2454, 0.6629, 0.8568], ["La", 0.1532, 0.1242, 0.6033], ["La", 0.4328, 0.475, 0.3182], ["O", 0.6306, 0.0737, 0.5755], ["O", 0.5868, 0.1284, 0.3277], ["O", 0.0645, 0.7006, 0.6611], ["O", 0.1196, 0.0124, 0.7938], ["Nb", 0.8186, 0.9296, 0.4081], ["O", 0.1639, 0.6669, 0.5634], ["O", 0.4741, 0.1328, 0.4237], ["La", 0.8644, 0.6321, 0.3956], ["Nb", 0.1338, 0.157, 0.8408], ["O", 0.2321, 0.112, 0.8885], ["Nb", 0.6375, 0.3774, 0.8206], ["La", 0.8188, 0.4764, 0.6778], ["O", 0.1074, 0.8238, 0.4409], ["O", 0.4007, 0.2503, 0.5741], ["Nb", 0.6261, 0.9221, 0.535], ["La", 0.4766, 0.1258, 0.5184], ["O", 0.0126, 0.0911, 0.6802], ["Nb", 0.488, 0.6295, 0.45], ["O", 0.2764, 0.3109, 0.8], ["O", 0.0308, 0.2334, 0.5777], ["O", 0.9244, 0.0048, 0.2423], ["O", 0.4407, 0.4552, 0.4206], ["O", 0.8933, 0.8714, 0.4762], ["O", 0.1533, 0.3421, 0.8811], ["O", 0.785, 0.5815, 0.223], ["La", 0.8071, 0.7403, 0.8612], ["O", 0.2303, 0.9889, 0.6584], ["O", 0.726, 0.2391, 0.6948], ["La", 0.193, 0.2949, 0.4426], ["La", 0.9896, 0.528, 0.8279], ["O", 0.9583, 0.129, 0.4052], ["O", 0.6905, 0.9547, 0.3672], ["O", 0.7993, 0.7005, 0.6696], ["La", 0.7613, 0.7607, 0.2667], ["O", 0.7569, 0.3498, 0.8635], ["O", 0.5855, 0.502, 0.8535], ["O", 0.7187, 0.2856, 0.4948], ["O", 0.7928, 0.8285, 0.7765], ["O", 0.4539, 0.8823, 0.5037], ["O", 0.5315, 0.5891, 0.6192], ["O", 0.541, 0.71, 0.2823], ["O", 0.5055, 0.2083, 0.793], ["O", 0.912, 0.4054, 0.6016], ["O", 0.8782, 0.6012, 0.5036], ["O", 0.2513, 0.9324, 0.5404], ["La", 0.2573, 0.7084, 0.731], ["O", 0.0118, 0.8614, 0.5744], ["O", 0.4809, 0.2902, 0.3017], ["O", 0.2428, 0.3308, 0.2562], ["O", 0.307, 0.952, 0.3272], ["O", 0.7425, 0.0089, 0.4766], ["O", 0.6037, 0.7942, 0.8626], ["O", 0.2878, 0.358, 0.6425], ["O", 0.5804, 0.7201, 0.5179], ["O", 0.971, 0.5939, 0.3053], ["O", 0.2551, 0.18, 0.3682], ["O", 0.7251, 0.8968, 0.5979], ["O", 0.1708, 0.1056, 0.496], ["O", 0.774, 0.4038, 0.3788], ["O", 0.2464, 0.6368, 0.2957], ["Nb", 0.4026, 0.1318, 0.352], ["O", 0.0652, 0.4732, 0.7423], ["O", 0.9271, 0.0043, 0.8768], ["La", 0.0039, 0.8697, 0.7162], ["La", 0.7237, 0.3838, 0.2861], ["Nb", 0.8685, 0.435, 0.5289], ["O", 0.0934, 0.745, 0.7738], ["La", 0.151, 0.3209, 0.7265], ["La", 0.0553, 0.1688, 0.3105], ["Nb", 0.4907, 0.4025, 0.6246], ["O", 0.3861, 0.9226, 0.7739], ["O", 0.1909, 0.403, 0.3599], ["La", 0.4855, 0.0922, 0.7081], ["La", 0.6174, 0.7358, 0.7002], ["O", 0.9858, 0.1757, 0.791], ["Nb", 0.0956, 0.5032, 0.3339], ["O", 0.7836, 0.5072, 0.7755], ["O", 0.9442, 0.3229, 0.3095], ["O", 0.6666, 0.9625, 0.7146], ["O", 0.0185, 0.4336, 0.4975], ["O", 0.5364, 0.3544, 0.69], ["La", 0.7388, 0.1933, 0.4025], ["Nb", 0.0743, 0.912, 0.4984], ["La", 0.7633, 0.7029, 0.5699], ["La", 0.8203, 0.1287, 0.6408], ["La", 0.1723, 0.4621, 0.5792], ["La", 0.7599, 0.0171, 0.7999], ["La", 0.3875, 0.5383, 0.8441], ["O", 0.6789, 0.4578, 0.5924], ["La", 0.2255, 0.705, 0.4704], ["O", 0.4109, 0.7118, 0.4057], ["O", 0.9953, 0.719, 0.8737], ["O", 0.692, 0.5705, 0.3235], ["O", 0.0723, 0.5713, 0.3996], ["Nb", 0.2019, 0.8238, 0.6119], ["O", 0.305, 0.5234, 0.4944], ["O", 0.3969, 0.6, 0.7546], ["O", 0.3588, 0.8364, 0.6459], ["O", 0.9031, 0.8804, 0.3527], ["O", 0.6726, 0.7189, 0.4177], ["H", 0.9305, 0.0391, 0.2054], ["H", 0.0113, 0.656, 0.2747], ["H", 0.829, 0.5893, 0.1882], ["H", 0.2619, 0.3129, 0.2194], ["H", 0.9214, 0.0262, 0.9147], ["H", 0.1148, 0.3365, 0.917], ["H", 0.2409, 0.6658, 0.8964], ["H", 0.5795, 0.8215, 0.8966]]}, "structure_after_r2scan": {"lattice_angstrom": [[11.0, 0.0, 0.0], [-5.5, 9.526, 0.0], [0.0, 0.0, 24.416]], "sites_fractional": [["Mo", 0.1296, 0.6271, 0.0577], ["S", 0.7962, 0.2929, 0.994], ["S", 0.7939, 0.2923, 0.1225], ["Mo", 0.2955, 0.9593, 0.0567], ["S", 0.9616, 0.6246, 0.9938], ["S", 0.9637, 0.6263, 0.121], ["Mo", 0.1302, 0.1258, 0.0571], ["S", 0.7963, 0.7917, 0.9929], ["S", 0.7946, 0.7914, 0.121], ["Mo", 0.2956, 0.4587, 0.0579], ["S", 0.9633, 0.1287, 0.9946], ["S", 0.963, 0.1259, 0.1209], ["Mo", 0.4628, 0.7925, 0.0569], ["S", 0.1278, 0.46, 0.9951], ["S", 0.13, 0.4606, 0.1223], ["Mo", 0.4621, 0.2923, 0.0561], ["S", 0.1279, 0.9582, 0.993], ["S", 0.1299, 0.9594, 0.1213], ["Mo", 0.6284, 0.6244, 0.0568], ["S", 0.2954, 0.2932, 0.993], ["S", 0.2969, 0.2919, 0.1211], ["Mo", 0.7955, 0.9588, 0.0571], ["S", 0.4609, 0.6241, 0.9928], ["S", 0.4629, 0.6259, 0.1212], ["Mo", 0.6291, 0.1257, 0.0574], ["S", 0.2956, 0.7924, 0.9929], ["S", 0.2973, 0.7941, 0.1212], ["Mo", 0.7948, 0.4587, 0.058], ["S", 0.4629, 0.1254, 0.9925], ["S", 0.4618, 0.1262, 0.1207], ["Mo", 0.9628, 0.7923, 0.0574], ["S", 0.6304, 0.4589, 0.9926], ["S", 0.6261, 0.4573, 0.1207], ["Mo", 0.9617, 0.2939, 0.0587], ["S", 0.6296, 0.9597, 0.993], ["S", 0.6291, 0.9584, 0.1212], ["La", 0.2278, 0.92, 0.8402], ["La", 0.4651, 0.8487, 0.3203], ["O", 0.2544, 0.6806, 0.853], ["La", 0.1662, 0.1386, 0.6016], ["La", 0.4301, 0.4683, 0.3253], ["O", 0.6133, 0.0641, 0.5801], ["O", 0.5969, 0.1356, 0.3277], ["O", 0.0554, 0.7018, 0.6582], ["O", 0.1135, 0.0233, 0.7916], ["Nb", 0.8182, 0.93, 0.412], ["O", 0.1235, 0.6439, 0.5557], ["O", 0.4796, 0.1354, 0.4231], ["La", 0.8734, 0.6364, 0.3984], ["Nb", 0.1343, 0.1689, 0.8394], ["O", 0.2242, 0.117, 0.8897], ["Nb", 0.6462, 0.3902, 0.8234], ["La", 0.8292, 0.4864, 0.6774], ["O", 0.1073, 0.8352, 0.4369], ["O", 0.4131, 0.2502, 0.5809], ["Nb", 0.6229, 0.9206, 0.5369], ["La", 0.4796, 0.1312, 0.5178], ["O", 0.0109, 0.1099, 0.6747], ["Nb", 0.4884, 0.6341, 0.4519], ["O", 0.2801, 0.318, 0.7983], ["O", 0.0987, 0.2813, 0.5605], ["O", 0.932, 0.0011, 0.2453], ["O", 0.4325, 0.4543, 0.4298], ["O", 0.8982, 0.8783, 0.4795], ["O", 0.1658, 0.3609, 0.8804], ["O", 0.7738, 0.5763, 0.216], ["La", 0.8187, 0.7517, 0.8486], ["O", 0.2481, 0.9784, 0.6529], ["O", 0.7448, 0.253, 0.6978], ["La", 0.1635, 0.3094, 0.4577], ["La", 0.9962, 0.5389, 0.8272], ["O", 0.9549, 0.1322, 0.4079], ["O", 0.6843, 0.9515, 0.3734], ["O", 0.8011, 0.7116, 0.6671], ["La", 0.7664, 0.7565, 0.2717], ["O", 0.7681, 0.3718, 0.8685], ["O", 0.5916, 0.5159, 0.8538], ["O", 0.7249, 0.2896, 0.5001], ["O", 0.7959, 0.8461, 0.7675], ["O", 0.4606, 0.8824, 0.4985], ["O", 0.5217, 0.588, 0.617], ["O", 0.5473, 0.7069, 0.284], ["O", 0.522, 0.2164, 0.7968], ["O", 0.9182, 0.3952, 0.6], ["O", 0.8778, 0.5975, 0.5011], ["O", 0.2537, 0.9191, 0.5335], ["La", 0.2552, 0.7225, 0.7271], ["O", 0.0254, 0.8715, 0.5742], ["O", 0.4854, 0.2915, 0.3], ["O", 0.2505, 0.325, 0.2583], ["O", 0.3148, 0.9516, 0.3247], ["O", 0.7511, 0.0172, 0.4829], ["O", 0.6129, 0.8046, 0.8588], ["O", 0.297, 0.3579, 0.6486], ["O", 0.5851, 0.7247, 0.5205], ["O", 0.9756, 0.5981, 0.2969], ["O", 0.2621, 0.179, 0.3644], ["O", 0.7233, 0.8982, 0.6017], ["O", 0.189, 0.1171, 0.4955], ["O", 0.7931, 0.409, 0.3792], ["O", 0.2504, 0.6293, 0.291], ["Nb", 0.4068, 0.1317, 0.3508], ["O", 0.0684, 0.4894, 0.7412], ["O", 0.9242, 0.0073, 0.8738], ["La", 0.0066, 0.8779, 0.7091], ["La", 0.729, 0.3837, 0.2888], ["Nb", 0.8909, 0.4403, 0.5262], ["O", 0.0828, 0.7552, 0.7719], ["La", 0.1504, 0.3325, 0.7257], ["La", 0.0611, 0.1689, 0.3166], ["Nb", 0.5015, 0.4088, 0.6282], ["O", 0.379, 0.9344, 0.7705], ["O", 0.1856, 0.4049, 0.3652], ["La", 0.5021, 0.1103, 0.7087], ["La", 0.618, 0.7541, 0.6912], ["O", 0.9885, 0.1951, 0.794], ["Nb", 0.0989, 0.506, 0.3314], ["O", 0.7909, 0.5213, 0.7781], ["O", 0.9509, 0.3278, 0.3057], ["O", 0.65, 0.9764, 0.7119], ["O", 0.0106, 0.4182, 0.4807], ["O", 0.5527, 0.3668, 0.6943], ["La", 0.7408, 0.1942, 0.4066], ["Nb", 0.0848, 0.924, 0.4965], ["La", 0.7721, 0.708, 0.5677], ["La", 0.8188, 0.1406, 0.6379], ["La", 0.2242, 0.5057, 0.5868], ["La", 0.7595, 0.027, 0.7954], ["La", 0.3952, 0.5542, 0.8372], ["O", 0.6867, 0.4692, 0.5962], ["La", 0.2285, 0.7152, 0.466], ["O", 0.4089, 0.7049, 0.4025], ["O", 0.0034, 0.7308, 0.876], ["O", 0.6939, 0.5669, 0.3275], ["O", 0.0855, 0.5982, 0.3928], ["Nb", 0.1919, 0.8113, 0.605], ["O", 0.3087, 0.5502, 0.4988], ["O", 0.3947, 0.6104, 0.7492], ["O", 0.3296, 0.7712, 0.6315], ["O", 0.9053, 0.8858, 0.356], ["O", 0.6747, 0.7204, 0.421], ["H", 0.9413, 0.0427, 0.2098], ["H", 0.0435, 0.6849, 0.2797], ["H", 0.8702, 0.6046, 0.2071], ["H", 0.2901, 0.2832, 0.2349], ["H", 0.913, 0.0259, 0.9116], ["H", 0.1291, 0.3612, 0.9162], ["H", 0.254, 0.689, 0.8925], ["H", 0.6001, 0.8351, 0.8943]]}, "definitions": "The barrier for holes is the channel's valence edge less the insulator's, and that for electrons is the insulator's conduction edge less the channel's. By our own rule, the glass's valence edge passes over one filled level for every 20 anions, which in oxides usually puts it 0.2 to 0.7 eV under the highest, and with nitrogen can put it further. Its conduction edge passes over up to as many empty levels that are spread over fewer than ten atoms.", "run_times": ["r²SCAN and HSE06 on the channel in our DFT code, 2 runs (3 to 12 atoms): 8 to 30 s each on 16 vCPUs (AMD EPYC, Intel Xeon).", "melt, quench and vibrations of the glass with PET-MAD, 6 runs (95 atoms): 1,487 to 1,831 s each on 4 vCPUs (AMD EPYC, Intel Xeon).", "r²SCAN relaxation of the glass in our DFT code, 6 runs (95 atoms): 283 to 873 s each on 16 vCPUs (AMD EPYC, Intel Xeon).", "levels of the glass in our DFT code, once with HSE06 and twice with dielectric-dependent PBE0, 6 runs (95 atoms): 254 to 528 s each on 16 vCPUs (AMD EPYC, Intel Xeon).", "melt and quench of the film with PET-MAD, 16 runs (113 atoms): 694 to 1,954 s each on 4 vCPUs (AMD EPYC, Intel Xeon).", "relaxation of the sheet on the film with PET-MAD and D3, 16 runs (149 atoms): 241 to 1,990 s each on 4 vCPUs (AMD EPYC, Intel Xeon).", "r²SCAN+rVV10 relaxation of the stack in our DFT code, 16 runs (149 atoms): 72 to 165 s each on 16 vCPUs (AMD EPYC)."]}